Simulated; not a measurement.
{"formula": "FeP4", "space_group": "C2/c", "property": "Seebeck coefficient against doping and temperature", "of": {"carriers": "holes"}, "method": {"name": "Boltzmann equation at a constant relaxation time, on HSE06's bands with spin–orbit coupling, as our own script fitted them to its levels and r²SCAN's", "program": "The DFT code and BoltzTraP2 26.3.1", "known_error": "In our only tests with gaps over 1 eV in r²SCAN, on three oxides and TiCoSb, whose gaps reach 2.2 eV, it fell short of all 14 measured coefficients, typically by a third."}, "notes": ["BoltzTraP2 interpolated the bands from 480 k-points that symmetry leaves distinct, and misses further points near the edges by about 3 meV.", "Each mass is that of one parabolic band with as many holes and the same conductivity or Seebeck coefficient.", "The values without an axis are for grains of all orientations side by side. In so low a symmetry the axes are the conductivity's principal ones, which are found anew at each doping and temperature.", "While one sign of carrier conducts, the coefficient depends on how the relaxation time changes with energy, and not on its length. The second set of values has scattering in proportion to the density of states, which in doped crystals missed measurements by more, nearly always falling short, and sometimes had the wrong sign.", "The highest power factor is sought among the dopings of 10¹⁷ to 10²¹ per cm³ that give the coefficient the carriers' own sign, and leave the Fermi level within 0.5 eV of the gap.", "Doping only moves the Fermi level in the static crystal's bands, which is crude at 10²¹ per cm³. Phonon drag and polarons are left out, and whether the crystal can be so doped or so heated isn't calculated.", "The remaining notes are on the crystal's structure and ground state.", "The gap in r²SCAN is typically 20 to 30% too narrow, by our tests."], "caution": "Some of these results are doubtful; see the notes after them.", "structure": {"cell": {"a": 5.044, "b": 10.38, "c": 11.067, "beta": 91.23}, "sites": [["Fe", "4c", 0.25, 0.25, 0], ["Fe", "4e", 0, 0.576, 0.25], ["P", "8f", 0.0395, 0.407, 0.5498], ["P", "8f", 0.0605, 0.1032, 0.5241], ["P", "8f", 0.2009, 0.0721, 0.7161], ["P", "8f", 0.201, 0.2326, 0.2075]], "relaxed_in": "r²SCAN", "starting_structure": "a measured one from the Crystallography Open Database"}, "values": {"seebeck_coefficient_microvolt_per_K": null}, "ground_state": {"method": "r²SCAN", "program": "dft", "energy_above_hull_meV_per_atom": 0, "magnetic_order": "none"}, "notes_on_the_results": {"notes": ["The fit to HSE06's levels misses by more than our check allows. So the figures are only a guide, and aren't counted as this crystal's values.", "The bands are r²SCAN's, corrected by a fit to HSE06's own levels at 63 k-points. Near the edges the fit misses a point that is left out of it by about 31 meV, on average.", "The bands have a gap of 1.72 eV, against a gap of 1.09 eV in r²SCAN with spin–orbit coupling.", "Within 0.3 eV of their top, the valence bands have maxima at the zone-boundary point k = (0.5, 0.5, −0.5) (2 valleys) and at the zone-boundary point k = (0, 1, 0) (one valley, 0.12 eV lower). Here k is in the reciprocal axes of the conventional cell. Near the conduction band's bottom the fit misses one of HSE06's own levels by 74 meV. Valleys with a barrier of under 15 meV between them count as one.", "The undoped values hang on the gap, and the coefficient above all on the assumption that electrons and holes have the same relaxation time. At 900 K the two sets disagree even in its sign, so the bands alone don't settle it. At 900 K they hold only for a perfect crystal, since a real one's defects can outnumber so few carriers. At 900 K the coefficient can be tens of μV/K off, since the sums count no state over 18 kT from the Fermi level. At 300 and 600 K the gap is too wide for the sums to give them."]}, "run_times": {"this_property": ["r²SCAN+SOC single point with band energies, 10 runs (20 atoms, 30 k-points): from 8 s (bands at 9 k-points) to 87 s (bands at 83 k-points) on 16 vCPUs (AMD EPYC), summing to 7.3 min.", "Gaussian-process model of a hybrid's correction to the bands, 5 runs: 2 to 4 s each on 4 vCPUs (AMD EPYC), summing to 14 s.", "HSE06+SOC single point with band energies, 5 runs (20 atoms, 20 k-points, light settings): from 71 s (bands at 9 k-points) to 94 s (bands at 12 k-points) on 32 vCPUs (AMD EPYC), summing to 6.8 min.", "BoltzTraP2, band interpolation and Boltzmann transport (20 atoms, 18 bands, 480 irreducible k-points): 5 s on 4 vCPUs (AMD EPYC).", "BoltzTraP2, band interpolation and search for valleys (20 atoms, 18 bands, 480 irreducible k-points): 3 s on 4 vCPUs (AMD EPYC).", "Together these used 5.6 vCPU-hours."]}}